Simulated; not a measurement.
{"formula": "Mg2Cd2TeSe3", "space_group": "C2", "property": "second-order optical susceptibility", "method": {"name": "r²SCAN perturbation theory to third order, for the electrons at low frequency with the ions held, on the structure from r²SCAN+rVV10", "program": "The DFT code, with our own scripts for the figures over directions", "known_error": "In our tests on 17 crystals with gaps over 1.5 eV in r²SCAN, a main entry was typically 15% from the one measured with infrared light and at worst 3 times it, in NaNO₂, and small entries were far rougher."}, "notes": ["The response has local fields but no excitons, and keeps r²SCAN's own gap, which is about 2.0 eV on its k-mesh, though a mesh can miss the band edges.", "d is half of χ⁽²⁾, in Voigt's notation with x along a, y along b and z normal to both. Symmetry, and Kleinman's at low frequency, gives the entries that aren't listed, and all change sign in the inverted crystal.", "A powder's d is Kurtz and Perry's root mean square over orientations, which ignores phase matching. The largest d is a size, without its sign.", "Miller's ratio is the powder's d over the cube of the mean linear susceptibility.", "The values leave out spin–orbit coupling.", "The remaining notes are on the crystal's structure and ground state.", "The gap in r²SCAN+rVV10 is typically 20 to 30% too narrow, by our tests.", "With spin–orbit coupling a gap in r²SCAN+rVV10 is usually too narrow, so it needn't be nearer the real one than the gap without."], "values": {"powder_d_pm_per_V": 13.4, "largest_d_with_pump_and_harmonic_polarised_alike_pm_per_V": 18.5, "light_polarised_for_that_d": "at θ = 38° from z and φ = 68° from x", "d_pm_per_V": {"d23": -13.6, "d16": 13.1, "d14": -8.51, "d22": 0.23}, "refractive_indices_for_light_polarised": {"at θ = 63° from z and φ = 180° from x": 2.325, "along b": 2.326, "at θ = 27° from z and φ = 0° from x": 2.329}, "miller_ratio_pm_per_V": 0.156}, "structure": {"cell": {"a": 13.672, "b": 6.128, "c": 6.129, "beta": 116.44}, "sites": [["Mg", "4c", 0.132, 0, 0.3975], ["Cd", "4c", 0.128, 0.4753, 0.8691], ["Te", "2a", 0, 0.7496, 0], ["Se", "2b", 0, 0.2245, 0.5], ["Se", "4c", 0.25, 0.2359, 0.2595]], "relaxed_in": "r²SCAN+rVV10", "starting_structure": "a calculated one from the Open Quantum Materials Database"}, "ground_state": {"method": "r²SCAN+rVV10", "program": "dft", "energy_above_hull_meV_per_atom": 49, "magnetic_order": "none"}, "run_times": {"this_property": ["r²SCAN DFPT Raman tensors and χ⁽²⁾ with their ground state (8 atoms, 4×4×4 k-mesh, 8×8×8 k-mesh for the density and further k-points of its own for the field's response): 7.9 min on 16 vCPUs (AMD EPYC)."]}}